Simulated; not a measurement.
{"formula": "MgFeV(P2O7)2", "space_group": "P1", "property": "altermagnetism and spin splitting", "method": {"name": "r²SCAN+U (U = 2.5 eV on Fe and 1 eV on V)", "program": "dft", "known_error": "Its classing of a given order agreed with a second analysis for all 137 antiferromagnets in our tests, so it is as sure as the calculated order and structure."}, "notes": ["In the calculated order, spins are opposed in all of the Fe–V pairs at 4.83 Å and in all of the Fe–Fe pairs at 5.02 Å. The real crystal's pattern can be another.", "The remaining notes are on the crystal's structure and ground state.", "In our tests on oxides, the gap in r²SCAN with a U missed measured ones by 0.5 eV on average, and was about as often too wide as too narrow.", "r²SCAN+U can choose the wrong magnetic order, or give one to a crystal that really has none."], "values": {"is_altermagnet": false, "largest_spin_moment_within_a_sphere_μB": 4.0}, "structure": {"cell": {"a": 5.016, "b": 6.961, "c": 8.034, "alpha": 90.27, "beta": 90.23, "gamma": 106.42}, "sites": [["Mg", "1a", 0.0023, 0.0039, -0.0038], ["Fe", "1a", 0.8983, 0.6511, 0.671], ["V", "1a", 0.5144, 0.2258, 0.2016], ["P", "1a", 0.0956, 0.4466, 0.0059], ["P", "1a", 0.3194, 0.432, 0.5031], ["P", "1a", 0.4614, 0.8355, 0.9336], ["P", "1a", 0.9383, 0.0409, 0.4121], ["O", "1a", 0.1075, 0.0307, 0.2523], ["O", "1a", 0.1399, 0.5727, 0.5161], ["O", "1a", 0.1315, 0.2056, 0.533], ["O", "1a", 0.2308, 0.8799, 0.8328], ["O", "1a", 0.2533, 0.285, 0.0072], ["O", "1a", 0.3226, 0.6548, 0.0543], ["O", "1a", 0.4379, 0.4367, 0.3295], ["O", "1a", 0.5407, 0.4636, 0.6372], ["O", "1a", 0.6016, 0.0153, 0.0465], ["O", "1a", 0.6794, 0.1067, 0.3749], ["O", "1a", 0.7081, 0.7941, 0.8488], ["O", "1a", 0.8757, 0.4142, 0.1378], ["O", "1a", 0.8662, 0.8522, 0.5121], ["O", "1a", 0.9909, 0.4668, 0.8333]], "relaxed_in": "r²SCAN+U (U = 2.5 eV on Fe and 1 eV on V)", "starting_structure": "a calculated one from the Materials Project"}, "ground_state": {"method": "r²SCAN+U", "program": "dft", "energy_above_hull_meV_per_atom": 60, "magnetic_order": "antiferromagnetic"}, "notes_on_the_results": {"notes": ["It isn't an altermagnet, since a translation takes one spin's atoms to the other's, which makes the two spins' bands the same at every k-point. None of the orders that were searched is one."]}}